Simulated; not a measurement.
{"formula": "K2CeBiS4", "space_group": "P2/m", "property": "relaxed structure and formation energy", "method": {"name": "r²SCAN+rVV10", "program": "dft", "known_error": "On compounds with a large volume per atom in our tests, it missed measured formation enthalpies by 0.06 eV per atom and volumes by 1.7% on average. Its competing phases and elements may have used any of our builds. Put on one zero, their energies agreed within 0.13 meV per atom in nine of ten, but about one magnetic run in fifty ended in another state."}, "notes": ["A learned potential took the relaxation's first steps, and DFT finished it. No distortion of lower symmetry was looked for, except any that an order of spins or orbitals brings, so the crystal may be unstable against one.", "The values with spin–orbit coupling rest on a further run, with no atom moved and the spins started along c. All the others leave it out. In our tests on four compounds of Pb, formation energies lay 0.12 eV per atom below measured enthalpies on average without the coupling, and 0.03 below with it.", "The hull is built from a list of measured and predicted phases of these elements, in the same method. Most of those were relaxed by a learned potential and then loosely by DFT, which in a few left the potential's cell as it was.", "Without spin–orbit coupling, which lowers free atoms of Tl, Pb, Bi and Po, the cohesive energy is too high.", "A label such as K1 counts that element's sites, in the structure's order.", "The formation energy is relative to bcc K, fcc Ce, rhombohedral Bi and orthorhombic S₈.", "Our list of phases has no other structure of this formula, so none was compared.", "r²SCAN leaves the 4f electron of trivalent Ce at the Fermi level, which can make an insulator a metal. A partly filled 4f shell has several states in r²SCAN, and a calculation can end in one that is up to 0.1 eV per atom above the lowest.", "Its two gaps alone don't show whether spin–orbit coupling has inverted the bands.", "Beside the open 4f shell of trivalent Ce, Eu or Yb, the gap in r²SCAN+rVV10 usually opens at the 4f levels, and was 4 to 8 times too narrow in our tests on five oxides.", "With spin–orbit coupling a gap in r²SCAN+rVV10 is usually too narrow, unless the bands are inverted, so it needn't be nearer the real one than the gap without.", "r²SCAN+rVV10 can choose the wrong magnetic order, or give one to a crystal that really has none.", "The moment on Ce is the spin alone, without the orbital moment, which opposes the spin and is usually larger."], "caution": "Some of these results are doubtful; see the notes after them.", "structure": {"cell": {"a": 7.215, "b": 4.167, "c": 7.671, "beta": 108.25}, "sites": [["K", "1a", 0, 0, 0], ["K", "1e", 0.5, 0.5, 0], ["Ce", "1f", 0, 0.5, 0.5], ["Bi", "1g", 0.5, 0, 0.5], ["S", "2m", 0.239, 0, 0.7116], ["S", "2n", 0.2637, 0.5, 0.2875]], "relaxed_in": "r²SCAN+rVV10", "before_relaxation": {"source": "a calculated one from the Alexandria database", "space_group": "P2/m", "cell": {"a": 7.248, "b": 4.218, "c": 7.762, "beta": 108.24}, "sites": [["K", "1a", 0, 0, 0], ["K", "1e", 0.5, 0.5, 0], ["Ce", "1f", 0, 0.5, 0.5], ["Bi", "1g", 0.5, 0, 0.5], ["S", "2m", 0.2342, 0, 0.7071], ["S", "2n", 0.2627, 0.5, 0.2914]]}}, "values": {"formation_energy_eV_per_atom": -1.551, "energy_above_hull_meV_per_atom": 1, "cohesive_energy_eV_per_atom": 4.18, "band_gap_eV": 0.64, "gap_is_direct": false, "least_direct_gap_eV": 0.78, "density_g_per_cm3": 4.21, "volume_Å3_per_atom": 27.38, "magnetic_order": "ferromagnetic", "kind_of_order_is_decided_in_this_method": false, "net_moment_μB_per_formula_unit": 1.0, "formation_energy_with_spin_orbit_eV_per_atom": -1.505, "band_gap_with_spin_orbit_eV": 0.21, "dimensions_of_bonding": 3, "is_polar": false, "nearest_neighbours_Å": {"Bi–S": 2.84, "Ce–S": 2.86, "K–S": 3.18}, "neighbours": {"K1": "6 S (4 at 3.19 and 2 at 3.20 Å) [KS₆ octahedron, angles 81 to 99°]", "K2": "6 S (2 at 3.18 and 4 at 3.19 Å) [KS₆ octahedron, angles 81 to 99°]", "Ce": "6 S (4 at 2.86 and 2 at 2.87 Å) [CeS₆ octahedron, angles 86 to 94°]", "Bi": "6 S (2 at 2.84 and 4 at 2.86 Å) [BiS₆ octahedron, angles 86 to 94°]", "S1": "1 Bi at 2.84 Å, 2 Ce at 2.86 Å and 3 K (2 at 3.19 and 1 at 3.20 Å)", "S2": "2 Bi at 2.86 Å, 1 Ce at 2.87 Å and 3 K (1 at 3.18 and 2 at 3.19 Å)"}, "lowest_mixture_of_other_formulas": [{"formula": "K3CeBi2S6", "space_group": "C2/m", "share_of_atoms": 0.75, "formation_energy_eV_per_atom": -1.354, "structure_is_from": "Alexandria"}, {"formula": "KCeS2", "space_group": "R-3m", "share_of_atoms": 0.25, "formation_energy_eV_per_atom": -2.144, "structure_is_from": "the Materials Project"}], "energy_above_that_mixture_meV_per_atom": 1}, "notes_on_the_results": {"notes": ["Another state ties with parallel spins, which are shown by convention.", "The lowest orders that were compared lie within 1 meV per magnetic atom of each other, so in this method the crystal would order only below about 10 K, if at all, unless other pairs of spins couple more strongly.", "Through its 6 S, Ce shares edges with 2 Ce and 4 Bi. Through its 6 S, Bi shares edges with 4 Ce and 2 Bi. That count leaves out K.", "The magnetic order is undecided, since the lowest states are too close to rank with confidence.", "The gap depends on the order: in r²SCAN+rVV10 and on the same k-points, another state, with opposed spins and no net moment, has a gap that is 0.05 eV wider.", "The band gap runs from the top of the valence bands at the zone-boundary point k = (0, 0.5, 0) in the majority spin to the bottom of the conduction bands at the zone-boundary point k = (0, 0, 0.5) in the other. The least direct gap within one spin lies at the zone-boundary point k = (0, 0, 0.5). Here k is in the reciprocal axes of the conventional cell."]}, "run_times": {"relaxation_and_ground_state": ["The learned potential PET-MAD, first guess at the structure, which DFT may not use (8 atoms): 12 s on 4 vCPUs (AMD EPYC).", "r²SCAN+rVV10 single point, 5 runs (8 atoms, spin-polarised): from 24 s (96 k-points, light settings) to 35 s (48 k-points) on 4 vCPUs, summing to 2.4 min.", "r²SCAN+rVV10 single point, 14 runs (spin-polarised): from 11 s (16 atoms, 48 k-points, light settings) to 2.3 min (16 atoms, 144 k-points) on 16 vCPUs, summing to 8.6 min.", "r²SCAN+rVV10 relaxation (8 atoms, 96 k-points, spin-polarised, 5 steps): 38 s on 16 vCPUs (AMD EPYC).", "r²SCAN+rVV10 single point (8 atoms, 96 k-points, light settings): 15 s on 4 vCPUs (Intel Xeon).", "r²SCAN+rVV10 single point, 2 runs (32 atoms, spin-polarised): 18 s (24 k-points, light settings) and 58 s (72 k-points) on 16 vCPUs (AMD EPYC).", "r²SCAN+rVV10 single point with band energies, 2 runs (8 atoms, 288 k-points, spin-polarised): 36 s (bands at 38 k-points) and 41 s (bands at 180 k-points) on 16 vCPUs (AMD EPYC).", "r²SCAN+rVV10 single point with band energies (8 atoms, 54 k-points, bands at 16 k-points, spin-polarised): 38 s on 4 vCPUs (AMD EPYC).", "r²SCAN+rVV10+SOC single point with band energies, 2 runs (8 atoms, 54 k-points): 55 s (bands at 16 k-points) and 2.5 min (with a search for the band edges over many further k-points) on 16 vCPUs (AMD EPYC).", "Together these used 4.3 vCPU-hours."]}}